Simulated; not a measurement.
{"formula": "Y3Ag3TeS8", "space_group": "R-3m", "property": "Seebeck coefficient against doping and temperature", "of": {"carriers": "electrons"}, "method": {"name": "Boltzmann equation at a constant relaxation time, on HSE06's bands with spin–orbit coupling, as our own script fitted them to its levels and r²SCAN's", "program": "The DFT code and BoltzTraP2 26.3.1", "known_error": "In our only tests with gaps over 1 eV in r²SCAN, on three oxides and TiCoSb, whose gaps reach 2.2 eV, it fell short of all 14 measured coefficients, typically by a third."}, "notes": ["BoltzTraP2 interpolated the bands from 359 k-points that symmetry leaves distinct, and misses further points near the edges by about 2 meV.", "Each mass is that of one parabolic band with as many electrons and the same conductivity or Seebeck coefficient.", "The values without an axis are for grains of all orientations side by side.", "While one sign of carrier conducts, the coefficient depends on how the relaxation time changes with energy, and not on its length. The second set of values has scattering in proportion to the density of states, which in doped crystals missed measurements by more, nearly always falling short, and sometimes had the wrong sign.", "The highest power factor is sought among the dopings of 10¹⁷ to 10²¹ per cm³ that give the coefficient the carriers' own sign, and leave the Fermi level within 0.5 eV of the gap.", "Doping only moves the Fermi level in the static crystal's bands, which is crude at 10²¹ per cm³. Phonon drag and polarons are left out, and whether the crystal can be so doped or so heated isn't calculated.", "The remaining notes are on the crystal's structure and ground state.", "r²SCAN puts Cu's and Ag's filled d levels too high, so such a compound's gap is typically 0.6 to 1.1 eV too narrow, and can close."], "structure": {"cell": {"a": 7.95, "c": 18.737}, "sites": [["Ag", "9d", 0.5, 0, 0.5], ["Y", "9e", 0.5, 0, 0], ["Te", "3a", 0, 0, 0], ["S", "6c", 0, 0, 0.2542], ["S", "18h", 0.1614, 0.8386, 0.0786]], "relaxed_in": "r²SCAN", "starting_structure": "a calculated one from the Alexandria database"}, "values": {"net_doping_per_cm3": [1e+18, 1e+19, 1e+20, 1e+21], "seebeck_coefficient_microvolt_per_K": {"300 K": [-514, -318, -140, -34], "600 K": [-605, -407, -216, -56], "900 K": [-651, -453, -257, -73]}, "seebeck_coefficient_with_scattering_by_density_of_states_microvolt_per_K": {"300 K": [-457, -263, -96, 3], "600 K": [-546, -349, -160, -3], "900 K": [-595, -397, -202, -20]}, "seebeck_coefficient_by_axis_microvolt_per_K": {"a": {"300 K": [-515, -319, -141, -35], "600 K": [-606, -408, -217, -58], "900 K": [-652, -454, -258, -74]}, "c": {"300 K": [-512, -316, -138, -29], "600 K": [-600, -403, -211, -50], "900 K": [-645, -447, -252, -67]}}, "conductivity_over_relaxation_time_1e18_per_ohm_m_s": {"300 K": [0.06, 0.6, 5.7, 41], "600 K": [0.053, 0.53, 5.1, 35], "900 K": [0.044, 0.44, 4.2, 29]}, "conductivity_over_relaxation_time_by_axis_1e18_per_ohm_m_s": {"a": {"300 K": [0.072, 0.72, 6.9, 50], "600 K": [0.064, 0.64, 6.2, 43], "900 K": [0.053, 0.53, 5.1, 35]}, "c": {"300 K": [0.036, 0.36, 3.4, 22], "600 K": [0.031, 0.31, 3.0, 19], "900 K": [0.025, 0.25, 2.4, 16]}}, "fermi_level_above_the_conduction_band_bottom_eV": {"300 K": [-0.09, -0.03, 0.06, 0.25], "600 K": [-0.24, -0.12, 0.02, 0.23], "900 K": [-0.41, -0.23, -0.04, 0.21]}, "conductivity_mass_in_electron_masses": {"300 K": [0.47, 0.47, 0.49, 0.69], "600 K": [0.53, 0.53, 0.55, 0.8], "900 K": [0.64, 0.64, 0.67, 0.98]}, "seebeck_mass_in_electron_masses": {"300 K": [1.2, 1.2, 1.2, 1.1], "600 K": [1.2, 1.2, 1.2, 0.95], "900 K": [1.1, 1.1, 1.1, 0.84]}, "highest_power_factor_over_relaxation_time_1e10_W_per_m_K2_s": {"300 K": 11, "600 K": 26, "900 K": 33}, "doping_at_that_power_factor_per_cm3": {"300 K": 1e+20, "600 K": 2e+20, "900 K": 3e+20}, "seebeck_coefficient_at_that_power_factor_microvolt_per_K": {"300 K": -140, "600 K": -158, "900 K": -179}, "gap_of_these_bands_eV": 2.16}, "ground_state": {"method": "r²SCAN", "program": "dft", "energy_above_hull_meV_per_atom": 51, "magnetic_order": "none"}, "notes_on_the_results": {"notes": ["The bands are r²SCAN's, corrected by a fit to HSE06's own levels at 58 k-points. Near the edges the fit misses a point that is left out of it by about 22 meV, on average.", "The bands have a gap of 2.16 eV, against a gap of 1.60 eV in r²SCAN with spin–orbit coupling.", "Within 0.3 eV of their bottom, the conduction bands have minima at the zone-boundary point k = (0, 0, 1.5) (one valley) and at the zone-boundary point k = (0.5, 0, 0.5) (3 valleys). Here k is in the reciprocal axes of the conventional cell. Near the valence band's top the fit misses one of HSE06's own levels by 108 meV. Valleys with a barrier of under 15 meV between them count as one."]}, "run_times": {"this_property": ["r²SCAN+SOC single point with band energies, 8 runs (15 atoms, 3×3×3 k-mesh): from 5 s (bands at 4 k-points) to 29 s (bands at 86 k-points) on 16 vCPUs, summing to 2.5 min.", "Gaussian-process model of a hybrid's correction to the bands, 5 runs: 1 to 3 s each on 4 vCPUs (Intel Xeon), summing to 10 s.", "HSE06+SOC single point with band energies, 5 runs (15 atoms, 16 k-points, light settings): from 1.8 min (bands at 9 k-points) to 3.1 min (bands at 12 k-points) on 32 vCPUs (Intel Xeon), summing to 13 min.", "BoltzTraP2, band interpolation and Boltzmann transport (15 atoms, 13 bands, 359 irreducible k-points): 3 s on 4 vCPUs (Intel Xeon).", "BoltzTraP2, band interpolation and search for valleys (15 atoms, 13 bands, 359 irreducible k-points): 2 s on 4 vCPUs (Intel Xeon).", "Together these used 7.4 vCPU-hours."]}}